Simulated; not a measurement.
{"formula": "HfZr3C4", "space_group": "Pm-3m", "property": "shifts of the vibrations at Γ with pressure", "method": {"name": "harmonic modes at Γ, from force constants by perturbation theory in r²SCAN, in cells with 2% less and more volume, with the shape and atoms relaxed", "program": "The DFT code, with our own scripts for the modes and their slopes", "known_error": "In our only test on a metal, Sb, the slope was nearly twice the measured one, while in 14 insulators without moments, half of 62 measured slopes, all under 10 cm⁻¹ per GPa, were met within 0.4."}, "notes": ["A Grüneisen parameter is −d ln ν/d ln V, and a slope is that times the frequency over the bulk modulus, both at zero pressure and 0 K.", "In our tests on 20 non-magnetic metals in r²SCAN, 1.5 times the k-points along each axis changed the highest line's Grüneisen parameter by 3% or less in 18, and by 10 and 14% in the other two.", "In our tests, two codes' Grüneisen parameters differed by up to 0.15 for lines above 170 cm⁻¹, and mostly by up to 0.4 for those from 90 to 150, and none under 90 was compared.", "The k-points can move a metal's low modes far: in our tests a denser mesh raised one by half in one metal, and made a large imaginary one real in another.", "The values leave out spin–orbit coupling."], "caution": "Some of these results are doubtful; see the notes after them.", "values": {"highest_mode_slope_cm-1_per_GPa": 2.9, "highest_mode_gruneisen_parameter": 1.21, "least_gruneisen_parameter_of_modes_from_50_cm-1": 1.21, "modes": [{"frequency_cm-1": 170, "symmetry": "T1u", "allowed_in": "infrared", "gruneisen_parameter": 2.05, "slope_cm-1_per_GPa": 1.5, "kinetic_energy_and_motion": "Hf 59%, Zr 40%"}, {"frequency_cm-1": 208, "symmetry": "T2u", "allowed_in": "neither Raman nor infrared", "gruneisen_parameter": 1.87, "slope_cm-1_per_GPa": 1.7, "kinetic_energy_and_motion": "Zr 100%"}, {"frequency_cm-1": 256, "symmetry": "T1u", "allowed_in": "infrared", "gruneisen_parameter": 1.94, "slope_cm-1_per_GPa": 2.1, "kinetic_energy_and_motion": "Zr 95%"}, {"frequency_cm-1": 414, "symmetry": "T1u", "allowed_in": "infrared", "gruneisen_parameter": 2.15, "slope_cm-1_per_GPa": 3.8, "kinetic_energy_and_motion": "C 90%"}, {"frequency_cm-1": 453, "symmetry": "T1u", "allowed_in": "infrared", "gruneisen_parameter": 1.77, "slope_cm-1_per_GPa": 3.4, "kinetic_energy_and_motion": "C 99%; stretches Zr–C"}, {"frequency_cm-1": 470, "symmetry": "T2u", "allowed_in": "neither Raman nor infrared", "gruneisen_parameter": 1.7, "slope_cm-1_per_GPa": 3.4, "kinetic_energy_and_motion": "C 100%; stretches Zr–C"}, {"frequency_cm-1": 560, "symmetry": "T1u", "allowed_in": "infrared", "gruneisen_parameter": 1.21, "slope_cm-1_per_GPa": 2.9, "kinetic_energy_and_motion": "C 100%; stretches Zr–C"}], "bulk_modulus_GPa": 234}, "structure": {"cell": {"a": 4.694}, "sites": [["Hf", "1a", 0, 0, 0], ["Zr", "3c", 0, 0.5, 0.5], ["C", "1b", 0.5, 0.5, 0.5], ["C", "3d", 0.5, 0, 0]], "relaxed_in": "r²SCAN", "starting_structure": "a calculated one from the Alexandria database"}, "ground_state": {"method": "r²SCAN", "program": "dft", "energy_above_hull_meV_per_atom": 4, "magnetic_order": "none"}, "notes_on_the_results": {"notes": ["If it's really a metal, free electrons largely hide the infrared lines.", "A separate calculation of its harmonic spectrum, by frozen waves, found no imaginary mode at its own wavevectors."]}, "run_times": {"this_property": ["r²SCAN relaxation in a fixed cell, 3 runs (8 atoms, 864 k-points, 1 step): 11 to 13 s each on 4 vCPUs (AMD EPYC), summing to 35 s.", "r²SCAN DFPT Γ-point phonons with their ground state, 3 runs (8 atoms, 864 k-points): 2.1 to 2.6 min each on 16 vCPUs (AMD EPYC), summing to 7.0 min.", "Together these used 1.9 vCPU-hours."]}}